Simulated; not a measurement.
{"subject": "Diffusion of Pt along the coincidence interface of Cu(111) with bcc Ta(110)", "series": ["Solutes and the host's own atoms diffusing along the coincidence interface of Cu(111) with bcc Ta(110), in which the moving element changes", "Diffusion of Pt along interfaces of Cu (fcc), in which the liner or cap changes"], "method": "Plane-wave PAW r²SCAN, at a cutoff of 570 eV, with no spin–orbit coupling, zero-point energy, tunnelling or entropy. The periodic cell has 138 sites and one defect, 8.8 Å from its images. Its size is fixed, as are the atoms at its second interface, 14.7 Å away through the Cu and 9.3 Å on the other side. The perfect crystal's cell has 108 sites, and meshes that are about as dense. A learned potential proposed the defect's forms and the hops between them, some of several atoms at once, from 4.5 Å into the Cu, where heights are negative, to 1.0 Å beyond the interface. The guest wasn't tried on the sites of the Ta or inside that, where it may lie lower. An optimiser of ours then relaxed on r²SCAN's forces the forms that might be lowest, and the forms and saddles of the lowest routes, aiming at 0.03 eV/Å, on 5 k-points and with a Gaussian smearing of 0.25 eV. Those runs had no spin. It passed by those of the host's hops that the potential, corrected by the case's DFT results, put about 0.3 eV or more under their route's top. For some lesser hop it found only a path that stays under the route's top, and no saddle. Hops in which atoms pass from site to site in a ring round the cell were left out. Each relaxed hop was traced from end to end, in steps that move no atom by more than about 1 Å, so a short one may have no points but its ends and its top. No frequencies were calculated. Each energy is a single point on 31 k-points, with a search for lower electronic states, extrapolated from a smearing of 0.15 eV. There the program solves a few k-points and interpolates to the rest, and the search's trials take a coarser mesh. The other methods are such single points on r²SCAN's deciding structures, on 31 k-points, scaled to their own volume of Cu: PBEsol (360 eV, lengths × 0.9964) and RPBE (360 eV, lengths × 1.0269). Lengths, charges and moments are r²SCAN's. A route is a chain of hops that carries Pt on without end, at least partly along the named direction, and its migration barrier is its highest point over that defect's lowest form. A guest and its vacancy or extra atom travel together, within about half the cell's width, so routes on which they part are left out. Each activation energy counts from the lowest state in its own cell, so where the interface binds the mover it can have a higher one than the crystal and still carry more. An activation energy adds the cost of forming that defect from the lowest state of Pt in the same cell, with the host's atoms taken from or given to the perfect crystal.", "known_errors": "In random cases without a gap, a second search, twice as hard and on another potential, changed the easiest direction's value by 0.03 eV on average (2% of the mean value), and by over 0.1 eV in 4 of 32, and the other direction's by 0.02 eV on average (1% of the mean value), and by over 0.1 eV in 3 of 32. In tests, mostly of metals' grain boundaries, a new search in a cell of about twice the area changed the easiest direction's value by 0.15 eV on average (8% of the mean value), and by over 0.1 eV in 7 of 12, and the other direction's by 0.13 eV on average (6% of the mean value), and by over 0.1 eV in 3 of 11. One ordered boundary or interface at 0 K isn't a real one, which is more disordered and has many routes.", "lab_check": "This sort missed its lab check, of activation energies along wires' interfaces. Differences between liners or caps were off by 0.39 eV, or 128% of their measured size. Real liners and caps are often amorphous, and ours are crystals.", "clean_interface": {"method": "r²SCAN", "surface_cells_of_wire_and_partner": [14, 10], "angle_between_their_shortest_lattice_vectors_deg": 10.2, "wire_strain_percent": 0, "partner_principal_strains_percent": [3.1, -2.7], "wire_thickness_A": 14.7, "partner_thickness_A": 9.2, "wire_atoms_in_a_full_layer": 14, "wire_atoms_added_at_the_interface": 0, "wires_outer_layers": [{"atoms": 14, "spacing_from_the_partners_first_layer_A": 2.31}], "pairs_across_the_interface": {"Cu-Ta": {"shortest_A": 2.53, "within_3.62_A": {"pairs_per_nm2": 58.1, "mean_A": 2.99}}}, "work_of_separation_J_m2": 3.49, "work_of_parting_one_layer_within_the_wire_J_m2": 3.08, "found_by": "learned potentials' searches over translations and the number of the wire's atoms, with the lowest forms relaxed in r²SCAN. The orientation and termination were chosen, and the interface was kept sharp."}, "doubts": ["Some of these results are doubtful; see the notes after them."], "in_the_perfect_crystal": [{"defect": "Pt on a site", "searched": {"PET-MAD": {"starts": 5, "forms": 1}, "r²SCAN": {"forms": 1}}, "forms": [{"form": "A", "Pt": {"neighbours_A": {"Cu": [2.57, 2.57, 2.57, 2.57, 2.57, 2.57, 2.57, 2.57, 2.57, 2.57, 2.57, 2.58]}, "next_atom_beyond_those_A": 3.58, "Voronoi_volume_A3": 12.1, "from_the_nearest_Cu_site_A": 0.0, "Bader_charge_e": -0.74}, "over_the_lowest_form_eV": {"r²SCAN": 0.0}}], "lowest_form_over_the_lowest_state_of_Pt_here_eV": {"r²SCAN": 0.0, "PBEsol": 0.0, "RPBE": 0.0}}, {"defect": "Pt in place of Cu, with one Cu vacancy", "searched": {"PET-MAD": {"starts": 20, "forms": 6, "paths": 8}, "r²SCAN": {"forms": 6, "paths": 1}}, "forms": [{"form": "A", "Pt": {"neighbours_A": {"Cu": [2.56, 2.56, 2.57, 2.57, 2.57, 2.57, 2.57, 2.57, 2.58, 2.58, 2.58, 2.58]}, "next_atom_beyond_those_A": 3.58, "Voronoi_volume_A3": 12.0, "from_the_nearest_Cu_site_A": 0.02, "Bader_charge_e": -0.75}, "emptiest_Cu_site_before_it_was_emptied": {"neighbours_A": {"Cu": [2.53, 2.53, 2.53, 2.53, 2.53, 2.53, 2.53, 2.53, 2.53, 2.53, 2.53, 2.53]}, "next_atom_beyond_those_A": 3.58, "Voronoi_volume_A3": 11.4}, "nearest_atom_to_that_site_now_A": 2.5, "Pt_to_that_A": 3.56, "over_the_lowest_form_eV": {"r²SCAN": 0.0}}, {"form": "B", "Pt": {"neighbours_A": {"Cu": [2.54, 2.54, 2.54, 2.54, 2.56, 2.57, 2.59, 2.59, 2.59, 2.59, 2.6]}, "next_atom_beyond_those_A": 3.51, "Voronoi_volume_A3": 13.0, "from_the_nearest_Cu_site_A": 0.06, "Bader_charge_e": -0.71}, "emptiest_Cu_site_before_it_was_emptied": {"neighbours_A": {"Cu": [2.53, 2.53, 2.53, 2.53, 2.53, 2.53, 2.53, 2.53, 2.53, 2.53, 2.53, 2.53]}, "next_atom_beyond_those_A": 3.58, "Voronoi_volume_A3": 11.4}, "nearest_atom_to_that_site_now_A": 2.46, "Pt_to_that_A": 2.46, "over_the_lowest_form_eV": {"r²SCAN": 0.0}}, {"form": "C", "Pt": {"neighbours_A": {"Cu": [2.57, 2.57, 2.57, 2.57, 2.58, 2.58, 2.58, 2.58, 2.58, 2.58, 2.58, 2.58]}, "next_atom_beyond_those_A": 3.58, "Voronoi_volume_A3": 12.1, "from_the_nearest_Cu_site_A": 0.01, "Bader_charge_e": -0.74}, "emptiest_Cu_site_before_it_was_emptied": {"neighbours_A": {"Cu": [2.53, 2.53, 2.53, 2.53, 2.53, 2.53, 2.53, 2.53, 2.53, 2.53, 2.53, 2.53]}, "next_atom_beyond_those_A": 3.58, "Voronoi_volume_A3": 11.4}, "nearest_atom_to_that_site_now_A": 2.48, "Pt_to_that_A": 6.68, "over_the_lowest_form_eV": {"r²SCAN": 0.02}}, {"form": "D", "Pt": {"neighbours_A": {"Cu": [2.57, 2.57, 2.57, 2.57, 2.58, 2.58, 2.58, 2.58, 2.58, 2.58, 2.58, 2.58]}, "next_atom_beyond_those_A": 3.57, "Voronoi_volume_A3": 12.1, "from_the_nearest_Cu_site_A": 0.01, "Bader_charge_e": -0.74}, "emptiest_Cu_site_before_it_was_emptied": {"neighbours_A": {"Cu": [2.53, 2.53, 2.53, 2.53, 2.53, 2.53, 2.53, 2.53, 2.53, 2.53, 2.53, 2.53]}, "next_atom_beyond_those_A": 3.58, "Voronoi_volume_A3": 11.4}, "nearest_atom_to_that_site_now_A": 2.49, "Pt_to_that_A": 5.65, "over_the_lowest_form_eV": {"r²SCAN": 0.04}}], "lowest_form_over_the_lowest_state_of_Pt_here_eV": {"r²SCAN": 1.12, "PBEsol": 1.22, "RPBE": 0.96}, "main_hops": [{"hop": 1, "between_forms": ["B", "B"], "atoms_that_move_A": [["Pt", 2.4]], "Pt_at_the_top": {"neighbours_A": {"Cu": [2.43, 2.43, 2.43, 2.43, 2.72, 2.72, 2.72, 2.72]}, "next_atom_beyond_those_A": 3.3, "Voronoi_volume_A3": 15.0, "Bader_charge_e": -0.6}, "top_over_its_two_ends_eV": {"r²SCAN": [1.19, 1.19]}, "top_over_the_lowest_form_eV": {"r²SCAN": 1.19}}], "lowest_route_in_any_direction": {"hops_in_a_repeat": 5, "repeat_A": 2.53, "highest_hop": 1, "migration_barrier_eV": {"r²SCAN": 1.19, "PBEsol": 1.21, "RPBE": 1.09}}}, {"defect": "Pt as an interstitial, or on a site beside an interstitial Cu atom", "not_calculated": "The learned potential put this defect's forms, and any routes that it found, over 1 eV above another's."}], "at_the_interface": [{"defect": "Pt on a site", "searched": {"PET-MAD": {"starts": 44, "forms": 28}, "r²SCAN": {"forms": 6}}, "forms": [{"form": "A", "Pt": {"height_A": -0.9, "neighbours_A": {"Cu": [2.55, 2.56, 2.62, 2.65, 2.66, 2.67, 2.75, 2.79, 2.81], "Ta": [2.61, 2.83, 3.03, 3.12]}, "next_atom_beyond_those_A": 3.57, "Voronoi_volume_A3": 13.8, "from_the_nearest_Cu_site_A": 0.15, "Bader_charge_e": -1.1}, "over_the_lowest_form_eV": {"r²SCAN": 0.0}}, {"form": "B", "Pt": {"height_A": -0.91, "neighbours_A": {"Cu": [2.55, 2.56, 2.6, 2.64, 2.66, 2.67, 2.74, 2.82, 2.83], "Ta": [2.59, 2.86, 3.04, 3.12]}, "next_atom_beyond_those_A": 3.58, "Voronoi_volume_A3": 13.9, "from_the_nearest_Cu_site_A": 0.11, "Bader_charge_e": -1.1}, "over_the_lowest_form_eV": {"r²SCAN": 0.01}}, {"form": "C", "Pt": {"height_A": -0.9, "neighbours_A": {"Cu": [2.54, 2.56, 2.6, 2.61, 2.65, 2.72, 2.74, 2.75, 2.84], "Ta": [2.64, 2.83, 2.84]}, "next_atom_beyond_those_A": 3.33, "Voronoi_volume_A3": 13.7, "from_the_nearest_Cu_site_A": 0.19, "Bader_charge_e": -1.11}, "over_the_lowest_form_eV": {"r²SCAN": 0.04}}], "lowest_form_over_the_lowest_state_of_Pt_here_eV": {"r²SCAN": 0.0, "PBEsol": 0.0, "RPBE": 0.0}}, {"defect": "Pt in place of Cu, with one Cu vacancy", "searched": {"PET-MAD": {"starts": 292, "forms": 254, "paths": 477}, "r²SCAN": {"forms": 45, "paths": 28, "further_tops_looked_at": 18}}, "forms": [{"form": "A", "Pt": {"height_A": -0.93, "neighbours_A": {"Cu": [2.53, 2.56, 2.59, 2.62, 2.69, 2.7, 2.74, 2.81], "Ta": [2.58, 2.88, 3.03, 3.05]}, "next_atom_beyond_those_A": 3.55, "Voronoi_volume_A3": 14.3, "from_the_nearest_Cu_site_A": 0.16, "Bader_charge_e": -1.12}, "emptiest_Cu_site_before_it_was_emptied": {"height_A": -1.41, "neighbours_A": {"Cu": [2.42, 2.44, 2.44, 2.45, 2.47, 2.48, 2.49, 2.5, 2.63], "Ta": [2.54]}, "next_atom_beyond_those_A": 3.35, "Voronoi_volume_A3": 11.9}, "nearest_atom_to_that_site_now_A": 2.17, "Pt_to_that_A": 2.77, "over_the_lowest_form_eV": {"r²SCAN": 0.0}}, {"form": "B", "Pt": {"height_A": -0.96, "neighbours_A": {"Cu": [2.51, 2.57, 2.63, 2.64, 2.71, 2.74, 2.9, 2.92], "Ta": [2.6, 2.77, 2.92]}, "next_atom_beyond_those_A": 3.32, "Voronoi_volume_A3": 15.0, "from_the_nearest_Cu_site_A": 0.32, "Bader_charge_e": -1.09}, "emptiest_Cu_site_before_it_was_emptied": {"height_A": -1.41, "neighbours_A": {"Cu": [2.41, 2.42, 2.43, 2.45, 2.46, 2.49, 2.5, 2.53, 2.62], "Ta": [2.53]}, "next_atom_beyond_those_A": 3.44, "Voronoi_volume_A3": 11.8}, "nearest_atom_to_that_site_now_A": 2.16, "Pt_to_that_A": 2.16, "over_the_lowest_form_eV": {"r²SCAN": 0.04}}, {"form": "C", "Pt": {"height_A": -0.97, "neighbours_A": {"Cu": [2.51, 2.57, 2.58, 2.7, 2.71, 2.79, 2.79, 2.89], "Ta": [2.59, 2.82, 2.9]}, "next_atom_beyond_those_A": 3.36, "Voronoi_volume_A3": 15.0, "from_the_nearest_Cu_site_A": 0.22, "Bader_charge_e": -1.08}, "emptiest_Cu_site_before_it_was_emptied": {"height_A": -1.41, "neighbours_A": {"Cu": [2.42, 2.44, 2.44, 2.45, 2.47, 2.48, 2.49, 2.5, 2.63], "Ta": [2.54]}, "next_atom_beyond_those_A": 3.35, "Voronoi_volume_A3": 11.9}, "nearest_atom_to_that_site_now_A": 2.21, "Pt_to_that_A": 2.33, "over_the_lowest_form_eV": {"r²SCAN": 0.08}}, {"form": "D", "Pt": {"height_A": -0.92, "neighbours_A": {"Cu": [2.48, 2.57, 2.58, 2.61, 2.65, 2.72, 2.73, 2.76], "Ta": [2.52, 3.0, 3.12, 3.12]}, "next_atom_beyond_those_A": 3.54, "Voronoi_volume_A3": 14.3, "from_the_nearest_Cu_site_A": 0.16, "Bader_charge_e": -1.07}, "emptiest_Cu_site_before_it_was_emptied": {"height_A": -1.1, "neighbours_A": {"Cu": [2.42, 2.48, 2.5, 2.51, 2.55, 2.63, 2.64, 2.66, 2.67], "Ta": [2.61, 2.97, 3.16]}, "next_atom_beyond_those_A": 3.52, "Voronoi_volume_A3": 13.0}, "nearest_atom_to_that_site_now_A": 2.04, "Pt_to_that_A": 2.52, "over_the_lowest_form_eV": {"r²SCAN": 0.63}}, {"form": "E", "Pt": {"height_A": -0.95, "neighbours_A": {"Cu": [2.45, 2.59, 2.62, 2.7, 2.73, 2.81, 2.89, 2.91], "Ta": [2.55, 2.85, 2.99]}, "next_atom_beyond_those_A": 3.33, "Voronoi_volume_A3": 15.6, "from_the_nearest_Cu_site_A": 0.19, "Bader_charge_e": -1.04}, "emptiest_Cu_site_before_it_was_emptied": {"height_A": -1.02, "neighbours_A": {"Cu": [2.45, 2.5, 2.54, 2.55, 2.6, 2.62, 2.64, 2.69, 2.81], "Ta": [2.61, 3.0, 3.08]}, "next_atom_beyond_those_A": 3.22, "Voronoi_volume_A3": 13.2}, "nearest_atom_to_that_site_now_A": 2.07, "Pt_to_that_A": 2.5, "over_the_lowest_form_eV": {"r²SCAN": 0.94}}], "main_hops": [{"hop": 1, "between_forms": ["one that isn't listed", "one that isn't listed"], "atoms_that_move_A": [["Cu", 2.59]], "Cu_at_the_top": {"height_A": -1.97, "neighbours_A": {"Cu": [2.39, 2.4, 2.41, 2.43, 2.49, 2.72, 2.88], "Pt": [2.61]}, "next_atom_beyond_those_A": 3.06, "Voronoi_volume_A3": 14.7, "Bader_charge_e": 0.06}, "top_over_the_lowest_form_eV": {"r²SCAN": 1.29}}, {"hop": 2, "between_forms": ["one that isn't listed", "one that isn't listed"], "atoms_that_move_A": [["Pt", 2.56], ["Cu", 2.55]], "Pt_at_the_top": {"height_A": -0.98, "neighbours_A": {"Cu": [2.42, 2.45, 2.57, 2.85, 2.86, 2.92, 2.98], "Ta": [2.58, 2.67, 3.01]}, "next_atom_beyond_those_A": 3.33, "Voronoi_volume_A3": 15.9, "Bader_charge_e": -1.0}, "top_over_the_lowest_form_eV": {"r²SCAN": 1.3}}, {"hop": 3, "between_forms": ["E", "D"], "atoms_that_move_A": [["Pt", 2.48]], "Pt_at_the_top": {"height_A": -0.97, "neighbours_A": {"Cu": [2.4, 2.52, 2.56, 2.76, 2.91, 2.97], "Ta": [2.59, 2.77, 2.8]}, "next_atom_beyond_those_A": 3.3, "Voronoi_volume_A3": 16.0, "Bader_charge_e": -1.02}, "top_over_its_two_ends_eV": {"r²SCAN": [0.38, 0.69]}, "top_over_the_lowest_form_eV": {"r²SCAN": 1.32}}], "lowest_route_along_[-101]": {"hops_in_a_repeat": 19, "repeat_A": {"[-101]": 7.59, "[1-21]": 4.38}, "highest_hop": 3, "migration_barrier_eV": {"r²SCAN": 1.32, "PBEsol": 1.33, "RPBE": 1.04}}, "lowest_route_along_[1-21]": {"hops_in_a_repeat": 19, "repeat_A": {"[-101]": 7.59, "[1-21]": 4.38}, "highest_hop": 3, "migration_barrier_eV": {"r²SCAN": 1.32, "PBEsol": 1.33, "RPBE": 1.04}}}, {"defect": "Pt as an interstitial, or on a site beside an interstitial Cu atom", "not_calculated": "The learned potential put this defect's forms, and any routes that it found, over 1 eV above another's."}], "result": {"in the perfect crystal": {"carried_in_r²SCAN_by": "Pt in place of Cu, with one Cu vacancy", "activation_energy_eV": {"r²SCAN": 2.31, "PBEsol": 2.43, "RPBE": 2.05}}, "along [-101]": {"carried_in_r²SCAN_by": "Pt in place of Cu, with one Cu vacancy", "activation_energy_eV": {"r²SCAN": 1.8, "PBEsol": 1.91, "RPBE": 1.59}}, "along [1-21]": {"carried_in_r²SCAN_by": "Pt in place of Cu, with one Cu vacancy", "activation_energy_eV": {"r²SCAN": 1.8, "PBEsol": 1.91, "RPBE": 1.59}}, "segregation_energy_eV_negative_if_bound": {"r²SCAN": -0.73, "PBEsol": -0.73, "RPBE": -0.7}, "easiest_top_over_the_lowest_state_in_the_perfect_crystal_eV": {"r²SCAN": 1.07, "PBEsol": 1.18, "RPBE": 0.89}, "easiest_direction_less_the_perfect_crystal_eV": {"r²SCAN": -0.51, "PBEsol": -0.52, "RPBE": -0.46}, "agreement": "The methods agree on the sign. In r²SCAN, PBEsol and RPBE the activation energy is lower along the interface. They span 0.06 eV, or 12% of the largest.", "with_the_segregation_energy_counted": {"about": "That difference plus the segregation energy is the change in the activation energy of the flux of Pt, while it's dilute and in equilibrium with the perfect crystal. A strongly bound one soon fills its sites, and then gains less.", "easiest_direction_less_the_perfect_crystal_eV": {"r²SCAN": -1.24, "PBEsol": -1.25, "RPBE": -1.16}, "agreement": "The methods agree on the sign. In r²SCAN, PBEsol and RPBE that flux has a lower activation energy along the interface. They span 0.09 eV, or 7% of the largest."}, "log10_rates": {"about": "The common logarithm of (kT/h) exp(−E/kT), per second, with that activation energy as E. The prefactor is assumed, and entropies and correlation are left out, so it may be off by a few powers of ten.", "at_100_C": {"easiest direction": {"r²SCAN": -11.4, "PBEsol": -12.9, "RPBE": -8.6, "spread": 4.3}, "perfect crystal": {"r²SCAN": -18.3, "PBEsol": -19.9, "RPBE": -14.8, "spread": 5.1}}, "at_400_C": {"easiest direction": {"r²SCAN": -0.3, "PBEsol": -1.2, "RPBE": 1.2, "spread": 2.4}, "perfect crystal": {"r²SCAN": -4.1, "PBEsol": -5.0, "RPBE": -2.2, "spread": 2.8}}}}, "structures": {"of": "Pt in place of Cu, with one Cu vacancy, at the interface, relaxed in r²SCAN", "cell_A": [[7.5846, 4.379, 0.0], [-2.5282, 8.7579, 0.0], [0.9129, 1.7468, 23.9855]], "interface_at_z_A": 11.99, "symbols": "Ta Ta Ta Ta Ta Ta Ta Ta Ta Ta Cu Cu Cu Cu Cu Cu Cu Cu Cu Cu Cu Cu Cu Cu Ta Ta Ta Ta Ta Ta Ta Ta Ta Ta Ta Ta Ta Ta Ta Ta Ta Ta Ta Ta Ta Ta Ta Ta Ta Ta Ta Ta Ta Ta Cu Cu Cu Cu Cu Cu Cu Cu Cu Cu Cu Cu Cu Cu Cu Cu Cu Cu Cu Cu Cu Cu Cu Cu Cu Cu Cu Cu Cu Cu Cu Cu Cu Cu Cu Cu Cu Cu Cu Cu Cu Cu Cu Cu Cu Cu Cu Cu Cu Cu Cu Cu Cu Cu Cu Cu Cu Cu Cu Cu Cu Cu Cu Cu Cu Cu Cu Cu Cu Cu Cu Cu Cu Cu Cu Cu Cu Cu Cu Cu Cu Cu Pt", "lowest_form_A": [[3.62, 4.77, 20.0], [0.04, 10.9, 20.0], [2.33, 9.19, 20.1], [1.36, 6.51, 20.11], [0.34, 3.87, 20.05], [6.9, 5.65, 20.02], [3.34, 11.82, 20.03], [-0.98, 8.27, 20.04], [5.62, 10.02, 20.08], [4.63, 7.39, 20.05], [4.9, 8.84, 22.41], [6.29, 11.15, 22.4], [5.03, 13.2, 22.3], [6.22, 6.82, 22.32], [1.11, 6.77, 22.62], [0.08, 9.01, 22.3], [1.11, 2.26, 22.24], [7.39, 9.02, 22.46], [2.48, 8.84, 22.6], [1.38, 11.19, 22.22], [2.27, 4.45, 22.22], [3.82, 10.99, 22.42], [5.09, 4.63, 22.24], [3.55, 6.62, 22.31], [6.23, 7.83, 13.12], [5.29, 5.16, 12.87], [5.05, 12.16, 13.16], [3.98, 9.53, 13.18], [2.92, 6.88, 13.2], [1.95, 4.27, 13.12], [0.93, 1.67, 13.08], [1.74, 11.27, 13.1], [0.7, 8.66, 13.17], [-0.29, 6.06, 13.17], [0.31, 3.86, 15.42], [6.87, 5.62, 15.35], [-0.94, 8.25, 15.45], [5.63, 9.99, 15.47], [4.62, 7.36, 15.44], [3.64, 4.73, 15.35], [0.06, 10.87, 15.39], [3.36, 11.75, 15.4], [2.35, 9.12, 15.47], [1.33, 6.48, 15.48], [1.97, 4.32, 17.72], [0.95, 1.69, 17.71], [0.7, 8.7, 17.77], [-0.31, 6.06, 17.8], [6.26, 7.82, 17.75], [5.25, 5.2, 17.7], [1.7, 11.33, 17.72], [5.0, 12.21, 17.74], [3.98, 9.58, 17.8], [2.97, 6.95, 17.77], [5.32, 6.45, 0.52], [-1.02, 4.27, 0.6], [5.36, 10.87, 0.46], [6.6, 4.27, 0.4], [1.53, 4.24, 0.52], [0.26, 6.49, 0.6], [-0.96, 8.7, 0.38], [0.26, 2.08, 0.42], [2.82, 6.42, 0.57], [1.54, 8.68, 0.51], [2.82, 2.12, 0.34], [4.09, 8.64, 0.52], [2.82, 10.84, 0.42], [4.07, 4.28, 0.41], [6.62, 5.76, 2.53], [0.28, 3.56, 2.57], [-1.01, 5.76, 2.6], [5.36, 12.34, 2.5], [2.84, 3.57, 2.52], [1.54, 5.75, 2.6], [0.27, 7.97, 2.58], [1.57, 1.4, 2.48], [4.08, 5.75, 2.58], [2.8, 7.95, 2.58], [1.55, 10.16, 2.52], [5.32, 7.93, 2.6], [4.07, 10.15, 2.54], [5.36, 3.58, 2.51], [1.54, 7.24, 4.66], [2.81, 9.43, 4.63], [4.1, 2.87, 4.6], [2.82, 5.05, 4.63], [5.32, 9.43, 4.65], [4.09, 11.62, 4.6], [5.36, 5.06, 4.61], [4.06, 7.24, 4.66], [-0.99, 7.24, 4.64], [0.31, 0.68, 4.58], [6.6, 7.24, 4.62], [0.29, 9.44, 4.61], [1.57, 2.87, 4.58], [0.27, 5.05, 4.63], [2.82, 6.53, 6.73], [4.06, 8.72, 6.74], [2.82, 10.91, 6.69], [4.1, 4.36, 6.68], [6.59, 8.73, 6.68], [5.33, 10.9, 6.73], [6.63, 4.34, 6.66], [5.34, 6.54, 6.69], [0.28, 6.53, 6.72], [-0.97, 8.71, 6.69], [0.3, 2.16, 6.63], [1.55, 8.72, 6.72], [2.82, 2.15, 6.66], [1.55, 4.35, 6.64], [4.13, 5.84, 8.8], [5.38, 8.05, 8.77], [4.06, 10.17, 8.86], [2.84, 12.41, 8.73], [0.3, 3.64, 8.68], [-0.95, 5.84, 8.81], [5.32, 12.35, 8.78], [6.61, 5.8, 8.68], [1.57, 5.82, 8.79], [0.3, 8.02, 8.8], [1.5, 1.43, 8.72], [2.82, 8.0, 8.86], [1.53, 10.21, 8.74], [2.81, 3.68, 8.66], [6.77, 7.17, 10.7], [5.49, 9.65, 10.98], [3.85, 11.59, 10.94], [1.59, 2.96, 10.76], [0.35, 5.01, 10.84], [-0.99, 7.41, 10.92], [5.1, 13.74, 10.83], [2.96, 5.17, 10.86], [1.47, 7.21, 10.93], [0.12, 9.59, 10.82], [2.55, 9.46, 10.95], [1.48, 11.8, 10.65], [4.27, 7.4, 11.06]], "top_of_the_easiest_route_A": [[3.62, 4.77, 20.0], [0.04, 10.9, 20.0], [2.33, 9.19, 20.1], [1.36, 6.51, 20.11], [0.34, 3.87, 20.05], [6.9, 5.65, 20.02], [3.34, 11.82, 20.03], [-0.98, 8.27, 20.04], [5.62, 10.02, 20.08], [4.63, 7.39, 20.05], [4.9, 8.84, 22.41], [6.29, 11.15, 22.4], [5.03, 13.2, 22.3], [6.22, 6.82, 22.32], [1.11, 6.77, 22.62], [0.08, 9.01, 22.3], [1.11, 2.26, 22.24], [7.39, 9.02, 22.46], [2.48, 8.84, 22.6], [1.38, 11.19, 22.22], [2.27, 4.45, 22.22], [3.82, 10.99, 22.42], [5.09, 4.63, 22.24], [3.55, 6.62, 22.31], [6.14, 7.66, 13.16], [5.06, 5.02, 13.13], [4.91, 12.06, 12.96], [3.94, 9.37, 13.15], [2.86, 6.83, 13.2], [1.93, 4.24, 13.11], [0.9, 1.63, 13.07], [1.61, 11.1, 13.14], [0.53, 8.51, 13.18], [-0.43, 5.92, 13.21], [0.26, 3.8, 15.42], [6.83, 5.54, 15.37], [-1.05, 8.17, 15.41], [5.57, 9.92, 15.48], [4.56, 7.3, 15.46], [3.55, 4.66, 15.42], [-0.0, 10.79, 15.41], [3.32, 11.66, 15.38], [2.27, 9.04, 15.46], [1.25, 6.42, 15.48], [1.94, 4.29, 17.73], [0.92, 1.66, 17.71], [0.66, 8.66, 17.77], [-0.35, 6.03, 17.8], [6.23, 7.79, 17.77], [5.22, 5.17, 17.72], [1.68, 11.29, 17.72], [4.97, 12.18, 17.73], [3.95, 9.56, 17.78], [2.94, 6.93, 17.78], [5.38, 6.49, 0.52], [-0.96, 4.31, 0.61], [5.42, 10.92, 0.45], [6.66, 4.31, 0.4], [1.59, 4.3, 0.52], [0.32, 6.53, 0.61], [-0.9, 8.75, 0.36], [0.32, 2.12, 0.42], [2.87, 6.47, 0.57], [1.6, 8.72, 0.51], [2.88, 2.17, 0.34], [4.14, 8.68, 0.52], [2.88, 10.89, 0.42], [4.13, 4.32, 0.41], [6.73, 5.84, 2.52], [0.39, 3.64, 2.57], [-0.9, 5.84, 2.61], [5.47, 12.43, 2.49], [2.94, 3.66, 2.51], [1.65, 5.83, 2.61], [0.39, 8.06, 2.57], [1.68, 1.48, 2.47], [4.19, 5.83, 2.58], [2.91, 8.03, 2.58], [1.66, 10.24, 2.52], [5.42, 8.01, 2.61], [4.18, 10.23, 2.53], [5.47, 3.66, 2.5], [1.7, 7.36, 4.66], [2.97, 9.56, 4.63], [4.26, 3.0, 4.6], [2.98, 5.17, 4.62], [5.48, 9.54, 4.64], [4.25, 11.75, 4.59], [5.52, 5.18, 4.6], [4.22, 7.35, 4.65], [-0.82, 7.37, 4.62], [0.47, 0.8, 4.57], [6.76, 7.36, 4.62], [0.46, 9.57, 4.6], [1.74, 2.99, 4.58], [0.43, 5.17, 4.65], [3.02, 6.69, 6.71], [4.28, 8.86, 6.72], [3.04, 11.07, 6.7], [4.32, 4.51, 6.68], [6.8, 8.87, 6.71], [5.56, 11.05, 6.67], [6.83, 4.5, 6.65], [5.55, 6.69, 6.68], [0.48, 6.69, 6.72], [-0.76, 8.88, 6.66], [0.52, 2.33, 6.62], [1.76, 8.88, 6.73], [3.05, 2.32, 6.66], [1.77, 4.52, 6.65], [4.35, 6.03, 8.78], [5.61, 8.19, 8.81], [4.38, 10.35, 8.73], [3.1, 12.58, 8.79], [0.57, 3.87, 8.69], [-0.72, 6.01, 8.82], [5.59, 12.52, 8.71], [6.91, 6.03, 8.65], [1.81, 6.08, 8.77], [0.52, 8.24, 8.81], [1.82, 1.64, 8.69], [3.09, 8.23, 8.83], [1.83, 10.43, 8.8], [3.05, 3.87, 8.69], [5.79, 5.47, 10.74], [7.05, 7.54, 10.76], [5.74, 9.69, 10.98], [1.83, 3.13, 10.75], [0.66, 5.39, 10.86], [-0.69, 7.55, 10.93], [5.64, 13.96, 10.67], [3.07, 5.59, 10.87], [1.87, 7.77, 10.9], [0.59, 9.87, 10.86], [4.41, 7.61, 10.99], [1.64, 12.36, 10.82], [3.41, 10.75, 11.03]]}, "notes_on_the_results": {"doubts": ["For Pt in place of Cu, with one Cu vacancy, at the interface: in this narrow cell it can travel through its periodic image, by a closed row of displaced atoms or by leaving a part of itself behind, which is no lone defect's route. Such forms, and the hops whose proposed paths do so, were set aside. ", "For Pt in place of Cu, with one Cu vacancy, at the interface: at its highest point in either direction the two sides have sheared by 0.5 Å, which one defect couldn't do to a wide interface, so that barrier may depend on the cell's width."]}, "run_times": ["search for forms and paths on the learned potential PET-MAD, 32 runs (107 to 138 atoms): 2 to 2,982 s each on 8 vCPUs (AMD EPYC, AMD EPYC 9755, Intel Xeon).", "search for forms and paths on the learned potential PET-MAD, 4 runs (137 to 139 atoms): 56 to 8,928 s each on 16 vCPUs (AMD EPYC, AMD EPYC 9755).", "force constants on the learned potential PET-MAD, from which DFT's optimiser starts, 23 runs (137 to 138 atoms): 37 to 358 s each on 8 vCPUs (AMD EPYC, AMD EPYC 9755, Intel Xeon).", "r²SCAN relaxations of forms, paths and saddles in the DFT code, 33 runs (137 to 138 atoms): 11 to 563 s each on one H100.", "r²SCAN single point, with a search for lower electronic states, in the DFT code, 13 runs (107 to 138 atoms): 39 to 87 s each on one H100.", "PBEsol stresses of the perfect crystal, for its lattice, in the DFT code (1 atoms): 4 s on 16 vCPUs (AMD EPYC).", "PBEsol single point, with a search for lower electronic states, in the DFT code, 6 runs (137 to 138 atoms): 27 to 35 s each on one H100.", "RPBE stresses of the perfect crystal, for its lattice, in the DFT code (1 atoms): 5 s on 16 vCPUs (AMD EPYC).", "RPBE single point, with a search for lower electronic states, in the DFT code, 6 runs (137 to 138 atoms): 29 to 37 s each on one H100.", "PBEsol single point, with a search for lower electronic states, in the DFT code (138 atoms): 25 s on one H200.", "RPBE single point, with a search for lower electronic states, in the DFT code (138 atoms): 27 s on one H200.", "r²SCAN relaxations of forms, paths and saddles in the DFT code, 5 runs (107 to 108 atoms): 141 to 454 s each on 8 vCPUs (AMD EPYC).", "r²SCAN single point, with a search for lower electronic states, in the DFT code, 5 runs (107 to 108 atoms): 41 to 53 s each on one H200.", "PBEsol single point, with a search for lower electronic states, in the DFT code, 5 runs (107 to 108 atoms): 311 to 444 s each on 8 vCPUs (AMD EPYC).", "RPBE single point, with a search for lower electronic states, in the DFT code, 5 runs (107 to 108 atoms): 333 to 467 s each on 8 vCPUs (AMD EPYC).", "r²SCAN single point, with a search for lower electronic states, in the DFT code (108 atoms): 474 s on 16 vCPUs (AMD EPYC)."]}